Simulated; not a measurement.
{"formula": "Li6FeH8", "space_group": "Fm-3m", "property": "relaxed structure and formation energy", "method": {"name": "r²SCAN", "program": "dft", "known_error": "On compounds other than oxides and halides in our tests, it missed measured formation enthalpies by 0.06 eV per atom and volumes by 1.6% on average. Its competing phases and elements may have used any of our builds. Put on one zero, their energies agreed within 0.13 meV per atom in nine of ten, but about one magnetic run in fifty ended in another state."}, "notes": ["A learned potential took the relaxation's first steps, and DFT finished it. No distortion of lower symmetry was looked for, except any that an order of spins or orbitals brings, so the crystal may be unstable against one.", "The hull is built from a list of measured and predicted phases of these elements, in the same method. Most of those were relaxed by a learned potential and then loosely by DFT, which in a few left the potential's cell as it was.", "In our tests the cohesive energies of 22 transition metals missed by 0.4 eV per atom on average, and a compound carries its elements' errors in proportion.", "The formation energy leaves out zero-point energy, which matters with so much hydrogen.", "A label such as H1 counts that element's sites, in the structure's order.", "The formation energy is relative to bcc Li, ferromagnetic bcc Fe and H₂ molecules.", "Our list of phases has no other structure of this formula, so none was compared.", "The gap in r²SCAN is typically 20 to 30% too narrow, by our tests."], "values": {"formation_energy_eV_per_atom": -0.399, "energy_above_hull_meV_per_atom": 21, "cohesive_energy_eV_per_atom": 2.59, "band_gap_eV": 1.26, "gap_is_direct": true, "least_direct_gap_eV": 1.26, "density_g_per_cm3": 1.48, "volume_Å3_per_atom": 7.9, "magnetic_order": "none", "dimensions_of_bonding": 3, "is_polar": false, "nearest_neighbours_Å": {"Fe–H": 1.64, "Li–H": 1.95}, "neighbours": {"Li": "6 H (2 at 1.95 and 4 at 1.97 Å) [LiH₆ octahedron, angles 72 to 108°]", "Fe": "6 H at 1.64 Å [FeH₆ octahedron]", "H1": "6 Li at 1.95 Å", "H2": "1 Fe at 1.64 Å and 4 Li at 1.97 Å"}, "shortest_distances_of_other_pairs_Å": {"Li–Li": 2.76, "Li–Fe": 2.76}, "lowest_mixture_of_other_formulas": [{"formula": "Li4FeH6", "space_group": "R-3c", "share_of_atoms": 0.733, "formation_energy_eV_per_atom": -0.402, "structure_is_by_analogy": true}, {"formula": "LiH", "space_group": "Fm-3m", "share_of_atoms": 0.267, "formation_energy_eV_per_atom": -0.468, "structure_is_from": "the Materials Project"}], "energy_above_that_mixture_meV_per_atom": 21}, "structure": {"cell": {"a": 7.796}, "sites": [["Li", "24d", 0, 0.25, 0.25], ["Fe", "4a", 0, 0, 0], ["H", "8c", 0.25, 0.25, 0.25], ["H", "24e", 0.2099, 0, 0]], "relaxed_in": "r²SCAN", "before_relaxation": {"source": "a calculated one, made by putting other elements into a structure from the Materials Project or the Crystallography Open Database and relaxing it with the learned potential PET-OMat", "space_group": "Fm-3m", "cell": {"a": 7.838}, "sites": [["Li", "24d", 0, 0.25, 0.25], ["Fe", "4a", 0, 0, 0], ["H", "8c", 0.25, 0.25, 0.25], ["H", "24e", 0.2068, 0, 0]]}}, "notes_on_the_results": {"notes": ["Through its 6 H, Li shares edges with 8 Li and 2 Fe, and corners with 6 Li (Li–H–Li 162 to 180°). Through its 6 H, Fe shares edges with 12 Li.", "No moments survive from a start with parallel spins.", "The band gap is direct, at X."]}, "run_times": {"relaxation_and_ground_state": ["The learned potential PET-OMat, first guess at the structure, which DFT may not use (15 atoms): 10 s on 4 vCPUs (AMD EPYC).", "r²SCAN single point, 2 runs (15 atoms): 3 s (7×7×7 k-mesh) and 4 s (5×5×5 k-mesh, spin-polarised) on 4 vCPUs (AMD EPYC 9R45).", "r²SCAN relaxation (15 atoms, 5×5×5 k-mesh, 6 steps): 5 s on 4 vCPUs (Intel Xeon 6975P-C).", "r²SCAN single point with band energies, 2 runs (15 atoms, 4×4×4 k-mesh): 3 s (bands at 4 k-points) and 5 s (bands at 33 k-points) on 4 vCPUs.", "Together these used 2.0 vCPU-minutes."]}}